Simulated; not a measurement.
{"material": "amorphous Zr₉₀Ta₁₀ oxide", "nominal_atomic_percent": {"O": 67.21, "Ta": 3.28, "Zr": 29.51}, "how_its_cells_were_made": "The learned potential PET-MAD-S 1.6 cooled 6 melts of about 100 atoms (starting temperature 3600 to 4100 K) at 79 to 750 K/ps, with its pressure corrected to DFT's, to 45% of their starting temperature, and then to 300 K in a few ps. VASP, in r²SCAN+rVV10 without spin, then relaxed each glass's atoms and volume at 0 K. Springs kept the hot anions from pairing. So fast a quench leaves more disorder than a real glass has, and the composition may really crystallise or unmix.", "cell": "Number 2 of 6. One cell's values scatter about the glass's.", "atoms_in_the_cell": {"O": 65, "Ta": 2, "Zr": 30}, "structure": {"method": "A learned potential's quench, last relaxed in r²SCAN+rVV10 by our DFT code.", "cubic_cell_side_angstrom": 10.73, "positions_angstrom": {"O": [[0.51, 1.63, 9.8], [8.48, 2.01, 0.35], [0.25, 5.66, 9.99], [7.07, 3.87, 1.59], [0.35, 10.5, 3.98], [10.34, 7.52, 1.2], [7.19, 3.45, 6.98], [6.09, 0.34, 0.43], [10.44, 10.12, 9.31], [0.07, 2.19, 1.61], [4.9, 4.47, 5.27], [3.25, 10.56, 2.82], [2.5, 3.39, 6.79], [9.73, 5.44, 6.75], [10.1, 3.61, 8.86], [10.14, 0.19, 6.26], [0.95, 8.83, 6.33], [7.3, 5.47, 5.28], [7.69, 4.49, 9.85], [7.87, 3.28, 3.91], [8.19, 8.29, 6.23], [9.77, 4.58, 1.4], [1.42, 6.35, 6.63], [3.71, 9.53, 0.01], [5.69, 1.69, 8.84], [3.36, 0.91, 9.44], [9.82, 7.56, 8.38], [6.06, 10.21, 7.53], [3.09, 9.77, 5.48], [1.17, 8.25, 10.02], [5.7, 10.32, 2.94], [2.47, 3.53, 9.67], [5.53, 5.79, 0.24], [1.55, 0.75, 7.5], [9.7, 7.25, 4.46], [1.0, 10.47, 0.97], [8.06, 6.13, 2.74], [2.86, 2.12, 1.76], [5.04, 2.76, 0.43], [5.79, 8.49, 9.38], [8.52, 6.92, 10.26], [5.83, 8.53, 5.21], [5.08, 2.4, 3.52], [2.04, 1.51, 4.69], [7.79, 1.05, 5.35], [3.13, 9.2, 8.21], [8.1, 9.07, 3.45], [4.86, 4.18, 8.67], [4.34, 4.64, 2.32], [6.59, 8.0, 1.28], [1.96, 4.7, 1.07], [4.74, 6.92, 7.13], [7.21, 6.3, 7.86], [10.3, 4.52, 4.28], [8.3, 1.36, 8.33], [3.26, 6.48, 10.41], [8.79, 9.62, 0.34], [10.34, 2.9, 6.33], [8.76, 0.72, 2.57], [3.78, 7.78, 2.22], [3.36, 7.38, 4.81], [2.34, 4.43, 4.42], [5.64, 6.43, 3.52], [4.68, 1.93, 6.48], [1.42, 6.55, 2.73]], "Ta": [[9.94, 8.3, 10.17], [1.35, 10.71, 5.76]], "Zr": [[4.26, 9.06, 3.86], [3.86, 4.46, 0.27], [1.47, 6.66, 0.6], [2.86, 7.88, 6.7], [9.17, 5.47, 8.81], [8.67, 3.93, 5.63], [1.55, 0.89, 2.57], [6.13, 4.46, 3.52], [7.4, 5.88, 0.81], [10.17, 6.06, 2.93], [10.01, 0.59, 0.35], [10.15, 7.5, 6.4], [5.06, 10.43, 9.4], [4.63, 1.21, 1.93], [6.71, 1.35, 6.98], [1.9, 10.19, 9.53], [7.35, 7.37, 4.37], [3.66, 2.83, 4.98], [9.04, 10.57, 4.45], [5.81, 5.08, 7.11], [6.82, 2.73, 10.21], [10.23, 1.6, 7.93], [6.38, 8.19, 7.34], [3.64, 2.56, 8.29], [1.0, 4.48, 5.96], [0.63, 3.63, 10.6], [8.86, 2.93, 2.17], [4.71, 7.76, 0.33], [7.25, 9.82, 1.75], [3.3, 6.0, 3.39]]}}, "density": {"method": "The volume that VASP's r²SCAN+rVV10 gave after the learned potential's quench.", "known_error": "It was 4% from the measured density (root mean square) in 45 oxide glasses and dense films.", "g_per_cm3": 5.56}, "thermal_conductivity": {"method": "Calculated by the harmonic theory of Allen and Feldman, in r²SCAN+rVV10 without spin, by our plane-wave PAW DFT code. That relaxed the cell's atoms again at its volume, to 0.003 eV/Å, and found its force constants by perturbation theory, at 500 eV and Γ. They were interpolated to 4×4×4 wavevectors, with the long-ranged forces of the Born charges. A mode's diffusivity sums its couplings to the others by the heat flux, and we gave that sum's delta function a Gaussian's standard deviation of 1.2 meV, which is four spacings of the lower half of the modes. The modes have Bose–Einstein statistics, and the structure is frozen at every temperature. Anharmonicity, the long free paths of sound waves, any electrons' heat and a film's interfaces are left out.", "known_error": "It usually reads low, and it failed its check on films. For about 55 bulk oxide glasses at room temperature, it gave a median 0.8 of the measured value, and 0.65 to 1.1 for eight in ten. About a quarter of those were measured as diffusivities, which we multiplied by our own heat capacities. For 19 oxide and nitride films the median was 0.8 too, but that range was 0.5 to 1.6, and it predicted the changes between one laboratory's films no better than assuming none. In–Zn and In–Ga–Zn oxides read 0.45 to 0.75, and no oxide of Hf or Zr could be checked. Other temperatures are nearly unchecked, and the cold values can be much lower still, as Si₃N₄'s was at 100 K.", "at_300_k_w_per_m_k": 0.975, "along_x_y_and_z_at_300_k_w_per_m_k": [1.03, 0.968, 0.924], "by_temperature_w_per_m_k": {"100 K": 0.472, "150 K": 0.671, "200 K": 0.811, "250 K": 0.908, "300 K": 0.975, "400 K": 1.06, "500 K": 1.1, "600 K": 1.13}}, "dielectric_response": {"method": "Perturbation theory in r²SCAN+rVV10 by our DFT code, on a shifted 2×2×2 mesh, with the ions' part from the harmonic modes at Γ. One soft mode can dominate that part in a cell.", "known_error": "These weren't themselves checked against measurements. In 356 oxide cells both constants were a median 2% above those of a method in VASP, whose static constant erred by about 25% against measured oxides. That one was 1.6 to 1.8 times too high for five of nine films with much La or Zr, and only 0.4 to 0.6 of the four highest measured constants, those of Nb₂O₅, SrTa₂O₆, LaLuO₃ and a bismuth borate.", "electronic_dielectric_constant": 4.64, "static_dielectric_constant": 24.2, "mean_born_charges_e": {"O": -2.6, "Ta": 6.11, "Zr": 5.22}}, "notes_on_the_results": {"remarks": ["2 of the 6 melts showed Bragg peaks at first, and ended amorphous only when cooled again, faster."]}, "run_times": ["r²SCAN+rVV10 relaxation, perturbation theory with a field and Allen–Feldman sums in our DFT code (97 atoms): 485 s on 16 vCPUs (AMD EPYC)."]}